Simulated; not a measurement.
{"formula": "NbRh3Al2", "space_group": "P4/mmm", "property": "Bader charges", "method": {"name": "r²SCAN, with Bader's analysis of the density", "program": "our DFT code", "known_error": "In our tests on over 100 crystals, our DFT code's and VASP's mean charges of an element differed by 0.01 e in the median, and by about 0.3 e at most, in perchlorates, where our DFT code's match a calculation with all the electrons."}, "notes": ["Sites are numbered by element in the order of the structure's list, and are given only where an element's atoms differ by 0.05 e or more.", "A Bader charge is not an oxidation state: in a salt it's usually smaller, and in an alloy it also counts how the atoms share the space.", "Our own script averages the atoms' charges, and gives any maximum of the density on a bond between two like atoms of a non-metal or metalloid to those atoms.", "Electrons between the atoms, as in an electride, count as an atom's unless the density has a maximum there."], "values": {"mean_charges_e": {"Nb": 1.12, "Rh": -1.76, "Al": 2.08}, "charges_of_unlike_sites_e": {"Rh1": -2.05, "Rh2": -1.62}, "mean_basin_volumes_Å3": {"Nb": 13.8, "Rh": 20.2, "Al": 4.9}}, "structure": {"cell": {"a": 2.902, "c": 9.98}, "sites": [["Nb", "1a", 0, 0, 0], ["Rh", "1d", 0.5, 0.5, 0.5], ["Rh", "2h", 0.5, 0.5, 0.1929], ["Al", "2g", 0, 0, 0.344]], "relaxed_in": "r²SCAN", "starting_structure": "a calculated one from the Open Quantum Materials Database"}, "ground_state": {"method": "r²SCAN", "program": "our DFT code", "energy_above_hull_meV_per_atom": 0, "magnetic_order": "none"}, "run_times": {"this_property": ["Our DFT code, r²SCAN single point with Bader charges (6 atoms, 1,014 k-points): 16 s on 4 vCPUs (AMD EPYC)."]}}